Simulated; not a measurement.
{"formula": "Pb3(B3O7)(NO3)", "space_group": "Pnma", "property": "the gap and the moments in a hybrid functional", "method": {"name": "a hybrid functional, starting from the crystal as relaxed in r²SCAN", "program": "dft", "settings": {"hybrid": "r2SCANh"}, "run_in": "r²SCANh", "as_run": ["The DFT code calculated the crystal as relaxed in r²SCAN, with no atom moved, in r²SCANh, which has 10% exact exchange at every range, with the rest of exchange and correlation from r²SCAN."], "in_general": "Bands and any moments are made self-consistent in the hybrid from the ground state's magnetic order, with atoms held and without spin–orbit coupling. The less a crystal screens, the more exact exchange it needs. In our tests against 125 nonmagnetic solids' measured gaps, HSE06 was mostly nearer where PBE0 gave under 5 eV, which averaged 0.5 too wide. PBE0 was nearer above. Beyond 6.5 eV both fell short. The DFT code gives the levels and the moments, and our own scripts find the band edges among them.", "caveats": ["Spin–orbit coupling, which is left out, may narrow this gap. In our tests on 186 insulators with lead, pooled over methods from PBE and r²SCAN to hybrids and G₀W₀, it took 0.3 eV off the gap in the median, and up to 1.4."]}, "notes": ["The DFT code calculated the crystal as relaxed in r²SCAN, with no atom moved, in r²SCANh, which has 10% exact exchange at every range, with the rest of exchange and correlation from r²SCAN."], "structure": {"cell": {"a": 10.392, "b": 7.987, "c": 11.162}, "sites": [["Pb", "4c", 0.2248, 0.25, 0.0387], ["Pb", "8d", 0.0802, 0.5206, 0.768], ["B", "4c", 0.1581, 0.25, 0.3046], ["B", "8d", 0.1243, 0.0982, 0.4969], ["N", "4c", 0.3863, 0.25, 0.5866], ["O", "4c", 0.0512, 0.25, 0.218], ["O", "4c", 0.1055, 0.25, 0.5559], ["O", "4c", 0.2801, 0.25, 0.2377], ["O", "4c", 0.3712, 0.25, 0.6977], ["O", "8d", 0.1038, 0.6137, 0.0308], ["O", "8d", 0.1216, 0.5448, 0.5628], ["O", "8d", 0.1519, 0.0958, 0.3772]], "relaxed_in": "r²SCAN", "starting_structure": "a measured one from the Crystallography Open Database"}, "values": {"band_gap_by_r²SCANh_in_eV": 4.34}, "notes_on_the_results": {"notes": ["Band gap (r²SCANh): 4.34 eV, indirect, from Γ to the zone-boundary point k = (0.5, 0, 0.5). The least direct gap is 4.38 eV, at Γ. Spin–orbit coupling, which is left out, may narrow this gap. In our tests on 186 insulators with lead, pooled over methods from PBE and r²SCAN to hybrids and G₀W₀, it took 0.3 eV off the gap in the median, and up to 1.4. r²SCAN's own gap is 3.52 eV, and its least direct gap is 3.56 eV. Here k is in the reciprocal axes of the conventional cell."]}, "run_times": {"this_calculation": ["r²SCANh single point with band energies (68 atoms, 8 k-points, bands at 4 k-points): 80 s on 32 vCPUs (Intel Xeon)."]}}